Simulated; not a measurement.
{"material": "rutile TiO₂ with 1 Ga for Ti and 1 interstitial H in 8 formula units, in the lowest arrangement found, stress-free", "wanted": "its energy against competing phases", "series": ["rutile TiO₂ with 1 M for Ti and 1 interstitial H in 8 formula units, in the lowest arrangement found, stress-free: M changes", "rutile TiO₂ with n times 1 Ga for Ti and 1 interstitial H, in the lowest arrangement found, stress-free: the share changes", "rutile TiO₂ with 1 Ga for Ti in 8 formula units, made neutral, in the lowest arrangement found, stress-free: what makes it neutral changes"], "method": "Plane-wave PAW DFT in VASP 6.6.1 (a patched build, r10), at 0 K and without spin, in a neutral periodic cell, Ti₇GaHO₁₆. It has a cutoff of 600 eV, mostly the GW potentials, a correction for Pulay stress, and 16 k-points, moved a quarter of a step off Γ. The learned potential PET-MAD relaxed all 5 distinct arrangements of the added and missing atoms. It then searched for distortions from 184 shaken starts, and PBEsol relaxed its lowest 6 minima and went on from the lowest. The arrangements had two searches, of which the second and longer favoured symmetric ones, and replaced the first only if PBEsol put it 3 meV per formula unit lower. Each functional relaxed the atoms and the lattice itself, and went on downhill wherever a vibration at Γ was unstable, alone or with a strain, whose stiffness was taken from the learned potential. So only distortions with this cell's period were tried. Each other phase has its own search and relaxations, in a cell and on a k-mesh of its own. HSE06's energies are for the r²SCAN+rVV10 structures, as PBEsol's on a fine k-mesh plus the hybrid's change from it on a coarse one.", "definitions": "A formula unit is that of the undoped host, TiO₂, with its share of any added or missing atoms. Energies have no zero-point or thermal part, and no surfaces. A cell's framework is the bonds of the cations on Ti's sites, up to 1.3 times each one's mean length. The cell counts as its phase while it keeps most of the ideal framework's bonds, gains few others, and keeps roughly its shape, so it may be tilted, distorted, or rebuilt around a dopant. Coordinations are Hoppe's effective ones.", "known_errors": ["Against measurements, where the first method is judged by marks that were set beforehand.", "The enthalpy from undoped rutile to anatase, brookite and α-PbO₂-type TiO₂, in r²SCAN+rVV10, PBEsol, the LDA and HSE06: 3 changes are off by 169%, 287%, 240% and 305% of their mean size (mark 50%); the sign is right in 0, 0, 0 and 0 of 3 (mark 100%). That misses.", "Every method here puts undoped anatase, brookite and α-PbO₂-type TiO₂ below rutile, though all three are measured to lie above it.", "In four cases, finer k-meshes moved these energies by up to 1.5 meV per formula unit (6% of that difference), and HSE06's by up to 4 meV (1% of that one).", "A doped cell is one arrangement, and not an average over them. So the arrangement, and the cell's shape, can decide the sign of a change, and of a trend with the share.", "The learned potential slightly favours polar forms. Of the first 135 cells that were searched again from another seed, two ended lower, by 1 and 4 meV per formula unit. "], "the anatase phase's energy over the rutile one's, in meV per formula unit": {"r²SCAN+rVV10": 36.1, "PBEsol": -18.8, "LDA": 8.4, "HSE06": -42.9, "methods_agree_on_the_sign": "no"}, "changes": {"from": "rutile TiO₂, stress-free", "the anatase phase's energy over the rutile one's, in meV per formula unit": {"r²SCAN+rVV10": 40.4, "PBEsol": 44.0, "LDA": 43.0, "HSE06": 48.4, "methods_agree_on_the_sign": "yes"}}, "each_phase_in_r²SCAN+rVV10": {"rutile": {"space_group": "P1", "a_b_c_A": [4.655, 4.539, 2.957], "volume_per_formula_unit_A3": 31.24, "mean_bond_A_and_coordination": {"Ga": [1.979, 6.0], "Ti": [1.947, 5.7], "H": [0.98, 1.0]}, "framework's_bonds": {"ideal": 48, "lost": 0, "new": 0}, "largest_shift_from_an_ideal_site_A": 0.23, "HSE06_gap_eV": 3.74}, "anatase": {"space_group": "P1", "a_b_c_A": [3.767, 3.775, 9.583], "volume_per_formula_unit_A3": 34.06, "mean_bond_A_and_coordination": {"Ti": [1.944, 5.9], "Ga": [1.966, 6.0], "H": [0.979, 1.0]}, "framework's_bonds": {"ideal": 48, "lost": 0, "new": 0}, "largest_shift_from_an_ideal_site_A": 0.44, "HSE06_gap_eV": 3.66}}, "run_times": ["a search with the learned potential PET-MAD, 2 runs (25 atoms): 107 to 138 s each on 16 vCPUs (AMD EPYC).", "a search with the learned potential PET-MAD, 2 runs (25 atoms): 173 to 189 s each on 32 vCPUs (AMD EPYC).", "PBEsol relaxation in VASP, 10 runs (25 atoms): 151 to 695 s each on 16 vCPUs (AMD EPYC, Intel Xeon).", "PBEsol forces on displaced atoms in VASP, 18 runs (25 atoms): 728 to 1,451 s each on 16 vCPUs (AMD EPYC, Intel Xeon).", "r²SCAN+rVV10 relaxation in VASP, 4 runs (25 atoms): 992 to 1,713 s each on 16 vCPUs (AMD EPYC).", "PBEsol permittivity and Born charges by perturbation theory in VASP, 3 runs (25 atoms): 553 to 1,121 s each on 16 vCPUs (AMD EPYC).", "r²SCAN+rVV10 forces on displaced atoms in VASP, 13 runs (25 atoms): 635 to 1,242 s each on 16 vCPUs (AMD EPYC, Intel Xeon).", "r²SCAN+rVV10 forces on a crystal that slides across the grid in VASP, 3 runs (25 atoms): 255 to 1,208 s each on 16 vCPUs (AMD EPYC).", "r²SCAN+rVV10 relaxation under constant forces in VASP, 4 runs (25 atoms): 1,166 to 2,595 s each on 16 vCPUs (AMD EPYC).", "r²SCAN+rVV10 levels on a fine mesh in VASP (25 atoms): 440 s on 16 vCPUs (Intel Xeon).", "PBEsol relaxation under constant forces in VASP, 2 runs (25 atoms): 657 to 672 s each on 16 vCPUs (AMD EPYC).", "PBEsol levels on a fine mesh in VASP, 3 runs (25 atoms): 153 to 255 s each on 16 vCPUs (AMD EPYC, Intel Xeon).", "LDA relaxation in VASP, 2 runs (25 atoms): 280 to 525 s each on 16 vCPUs (AMD EPYC).", "LDA forces on displaced atoms in VASP, 6 runs (25 atoms): 98 to 1,143 s each on 16 vCPUs (AMD EPYC, Intel Xeon).", "LDA permittivity and Born charges by perturbation theory in VASP (25 atoms): 774 s on 16 vCPUs (Intel Xeon).", "LDA relaxation under constant forces in VASP, 2 runs (25 atoms): 382 to 393 s each on 16 vCPUs (AMD EPYC).", "LDA levels on a fine mesh in VASP (25 atoms): 243 s on 16 vCPUs (AMD EPYC).", "HSE06 single point in VASP, 2 runs (25 atoms): 758 to 820 s each on 32 vCPUs (AMD EPYC).", "dielectric-dependent hybrid single point in VASP (25 atoms): 713 s on 32 vCPUs (AMD EPYC)."]}